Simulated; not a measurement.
{"formula": "Rb2OsCl4F2", "space_group": "I4/mmm", "property": "Bader charges", "method": {"name": "r²SCAN+rVV10, with Bader's analysis of the density", "program": "our DFT code", "known_error": "In our tests on over 100 crystals, our DFT code's and VASP's mean charges of an element differed by 0.01 e in the median, and by about 0.3 e at most, in perchlorates, where our DFT code's match a calculation with all the electrons."}, "notes": ["A Bader charge is not an oxidation state: in a salt it's usually smaller, and in an alloy it also counts how the atoms share the space.", "Our own script averages the atoms' charges, and gives any maximum of the density on a bond between two like atoms of a non-metal or metalloid to those atoms.", "The values leave out spin–orbit coupling.", "The remaining notes are on the crystal's structure and ground state.", "Without a U, the gap in r²SCAN+rVV10 of a compound with moments on an open d shell can be several times too narrow.", "With spin–orbit coupling a gap in r²SCAN+rVV10 is usually too narrow, so it needn't be nearer the real one than the gap without.", "The magnetic orders were compared without spin–orbit coupling, which is strong on Os, and can change which is lowest.", "r²SCAN+rVV10 can choose the wrong magnetic order, or give one to a crystal that really has none."], "caution": "The crystal's structure or ground state is in some doubt; see the notes after the results.", "structure": {"cell": {"a": 6.951, "c": 9.116}, "sites": [["Rb", "4d", 0, 0.5, 0.25], ["Os", "2a", 0, 0, 0], ["Cl", "8h", 0.2396, 0.2396, 0], ["F", "4e", 0, 0, 0.2094]], "relaxed_in": "r²SCAN+rVV10", "starting_structure": "a calculated one, made by putting other elements into a structure from the Materials Project or the Crystallography Open Database and relaxing it with the learned potential PET-OMat"}, "values": {"mean_charges_e": {"Rb": 0.88, "Os": 1.82, "Cl": -0.57, "F": -0.65}, "mean_basin_volumes_Å3": {"Rb": 26.6, "Os": 13.0, "Cl": 29.5, "F": 17.3}}, "ground_state": {"method": "r²SCAN+rVV10", "program": "our DFT code", "energy_above_hull_meV_per_atom": 7, "magnetic_order": "antiferromagnetic"}, "notes_on_the_results": {"notes": ["The remaining notes are on the crystal's structure and ground state.", "By the formula's charges, its Os has four 5d electrons, and in an octahedron spin–orbit coupling usually leaves such an ion with no moment (J = 0). So the real crystal may well have no moments on Os, and no order of them. In our tests K₂OsBr₆ and Ba₂YIrO₆ kept their moments even with the coupling, though both are really non-magnetic (Warzanowski et al., doi:10.1103/PhysRevB.108.125120, 2023; and Hammerath et al., arXiv:1707.06027, 2017)."]}, "run_times": {"this_property": ["Our DFT code, r²SCAN+rVV10 single point with Bader charges (18 atoms, 96 k-points, spin-polarised): 29 s on 16 vCPUs (AMD EPYC)."]}}